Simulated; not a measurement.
{"formula": "C10H18N2O7", "space_group": "Pc", "property": "surface energy and band edges", "of": {"face": "(0 1 0)", "termination": "half a plane of H, with HO (out of CHO) at 0.31 Å, H (out of CH) at 0.81 Å, CH at 0.98 Å, CH (out of CH2) at 1.10 Å, C (out of CH3) at 1.29 Å, H at 1.44 Å, O at 1.60 Å, C (out of CON) at 1.91 Å, ON (out of CON) at 2.32 Å, 3 H (out of CH3) at 2.82 Å, H (out of CH2) at 3.03 Å, C (out of CH) at 3.30 Å, C (out of CHO) at 3.83 Å, H at 3.97 Å, half a plane of H at 4.10 Å and H at 4.24 Å beneath it as cut"}, "method": {"name": "r²SCAN+rVV10 on a slab, with HSE06 for the band edges that are marked so", "program": "dft", "known_error": "In our tests on ten faces, ionisation energies were on average 0.4 eV off in HSE06 and 0.8 in r²SCAN, and up to 1.1 and 1.7 too low (MgO), and seven faces' affinities 0.3 and 0.4 eV off on average, and up to 0.9 and 1.2; the surface energy is untested."}, "notes": ["The band edges are the crystal's own, and leave out the face's states in the gap.", "Layers, chains or molecules can stay where the learned potential left them, with forces under the limit, so the outer atoms' moves are unsure.", "The cut isn't flat, but goes round some atoms.", "The cut breaks no bond between nearest neighbours.", "The slab is bare and stoichiometric. A learned potential (PET-OMat) chose its cut and starting positions, from which r²SCAN+rVV10 relaxed it, with its middle held. A reconstruction may have been missed.", "The remaining notes are on the crystal's structure and ground state.", "The gap in r²SCAN+rVV10 is typically 20 to 30% too narrow, by our tests."], "caution": "Some of these results are doubtful; see the notes after them.", "structure": {"cell": {"a": 7.043, "b": 8.059, "c": 10.266, "beta": 105.71}, "sites": [["C", "2a", 0, 0.0201, 0], ["C", "2a", 0.0964, 0.1317, 0.9198], ["C", "2a", 0.2493, 0.4444, 0.1336], ["C", "2a", 0.2821, 0.3743, 0.2753], ["C", "2a", 0.4901, 0.0973, 0.7612], ["C", "2a", 0.516, 0.2171, 0.4533], ["C", "2a", 0.6304, 0.4606, 0.3422], ["C", "2a", 0.6625, 0.1207, 0.8877], ["C", "2a", 0.7229, 0.152, 0.509], ["C", "2a", 0.7851, 0.4278, 0.2666], ["H", "2a", 0.0358, 0.2576, 0.91], ["H", "2a", 0.0817, 0.0963, 0.5235], ["H", "2a", 0.1575, 0.1217, 0.748], ["H", "2a", 0.1841, 0.268, 0.2721], ["H", "2a", 0.252, 0.1407, 0.9763], ["H", "2a", 0.2522, 0.4659, 0.3457], ["H", "2a", 0.4065, 0.1181, 0.4301], ["H", "2a", 0.4816, 0.2972, 0.5295], ["H", "2a", 0.5169, 0.2351, 0.2554], ["H", "2a", 0.5453, 0.4292, 0.8023], ["H", "2a", 0.6121, 0.1566, 0.9754], ["H", "2a", 0.7008, 0.4813, 0.4495], ["H", "2a", 0.7321, 0.0913, 0.6051], ["H", "2a", 0.7519, 0.2214, 0.8648], ["H", "2a", 0.7993, 0.0892, 0.3356], ["H", "2a", 0.8312, 0.2516, 0.5279], ["H", "2a", 0.9914, 0.0786, 0.0939], ["H", "2a", 0.9904, 0.4761, 0.6514], ["O", "2a", 0.0713, 0.0588, 0.7908], ["O", "2a", 0.0776, 0.4871, 0.5817], ["O", "2a", 0.3748, 0.4311, 0.0723], ["O", "2a", 0.3717, 0.2167, 0.7345], ["O", "2a", 0.4829, 0.0324, 0.1924], ["O", "2a", 0.8283, 0.2822, 0.2457], ["O", "2a", 0.8592, 0.4421, 0.7308], ["N", "2a", 0.4903, 0.3178, 0.3271], ["N", "2a", 0.7927, 0.0273, 0.4235]], "relaxed_in": "r²SCAN+rVV10", "starting_structure": "a measured one from the Crystallography Open Database", "slab": {"atoms": 222, "thickness_A": 24.2, "surface_cell": {"a": 7.04, "b": 10.27, "gamma": 74.3}}}, "values": {"surface_energy_J_per_m2": 0.34, "ionisation_energy_eV": 6.73, "electron_affinity_eV": 1.42, "ionisation_energy_hse06_eV": 7.6, "electron_affinity_hse06_eV": 0.9, "gap_at_face_eV": 4.87, "filled_surface_states_above_valence_top_eV": 0.45, "tensile_surface_stress_averaged_over_directions_N_per_m": 0.1, "outer_atoms_move_out_from_slab_middle_A": {"H": -0.21}}, "ground_state": {"method": "r²SCAN+rVV10", "program": "dft", "energy_above_hull_meV_per_atom": 168, "magnetic_order": "none"}, "notes_on_the_results": {"notes": ["Those differ slightly, which adds to the error of any difference between the runs, and can by itself fail a check.", "Another cut of this face gives 0.26 J/m²."]}, "run_times": {"this_property": ["The learned potential PET-OMat, first guess at the structure, which DFT may not use (74 atoms): 50 s on 4 vCPUs (AMD EPYC).", "The learned potential PET-OMat, screening and relaxations of candidate slabs, 8 runs: from 10 s (at most 128 atoms) to 11 min (at most 200 atoms, 6 faces) on 16 vCPUs, summing to 32 min.", "r²SCAN+rVV10 relaxation in a fixed cell, 4 runs (6 k-points, cell with vacuum): from 62 s (148 atoms, 10 steps) to 2.2 min (222 atoms, 16 steps) on 16 vCPUs (AMD EPYC), summing to 6.9 min.", "r²SCAN+rVV10 single point, 15 runs: from 10 s (74 atoms, 18 k-points) to 9.4 min (222 atoms, 56 k-points, cell with vacuum) on 16 vCPUs (AMD EPYC), summing to 20 min.", "r²SCAN+rVV10 single point with band energies, 4 runs: from 9 s (74 atoms, 12 k-points, bands at 1 k-point) to 1.9 min (222 atoms, 6 k-points, bands at 17 k-points, cell with vacuum) on 16 vCPUs (AMD EPYC), summing to 3.9 min.", "HSE06 single point with band energies (74 atoms, 12 k-points, bands at 2 k-points): 39 s on 16 vCPUs (AMD EPYC).", "HSE06 single point, 2 runs (148 atoms, 4 k-points, cell with vacuum): 79 s to 1.7 min each on 16 vCPUs (AMD EPYC).", "r²SCAN+rVV10 single point (222 atoms, 6 k-points, cell with vacuum): 7.6 min on 16 vCPUs (AMD EPYC).", "r²SCAN+rVV10 single point (222 atoms, 40 k-points, cell with vacuum): 22 min on 32 vCPUs (AMD EPYC).", "Together these used 32 vCPU-hours.", "These runs were for 5 cuts of its faces together."]}}